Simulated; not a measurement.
{"formula": "Bi2S3", "space_group": "Pnma", "property": "how the gap and the moments change with volume and pressure", "method": {"name": "a calculation under pressure, starting from the crystal as relaxed in LAK", "program": "VASP 6.6.1", "run_in": "LAK", "as_run": ["VASP calculated the response to pressure, in LAK."], "in_general": "The crystal is held at 2% less and more volume, or 1% if its gap is narrow, with its shape and atoms relaxed, in the ground state's own method and magnetic order. The gap is that method's own, and not a hybrid's. No slope counts where the two sides differ widely, as when another band edge or spin state takes over. Our DFT code or VASP gives each cell's forces, stress, moments and levels. Our DFT code relaxes the atoms, and our own scripts do so for VASP, whose stress they correct for its cutoff. They also choose the cells and take differences."}, "notes": ["These calculations were built for searches that have targets. A number that is said to meet or count for no target, or not to be judged, is one that we don't rely on."], "values": {"gap's_slope_with_the_logarithm_of_the_volume_in_eV": -0.05, "gap's_slope_with_pressure_in_meV_per_GPa": null, "least_direct_gap's_slope_with_the_logarithm_of_the_volume_in_eV": -0.35, "growth_of_the_moments_for_1%_more_volume_in_%": null, "bulk_modulus_under_hydrostatic_pressure_in_GPa": null}, "structure": {"cell": {"a": 11.947, "b": 4.075, "c": 11.522}, "sites": [["Bi", "4c", 0.0259, 0.25, 0.1735], ["Bi", "4c", 0.3488, 0.25, 0.9655], ["S", "4c", 0.0475, 0.25, 0.6259], ["S", "4c", 0.2071, 0.25, 0.3119], ["S", "4c", 0.3796, 0.25, 0.5588]], "relaxed_in": "LAK", "starting_structure": "a measured one from the Crystallography Open Database"}, "notes_on_the_results": {"notes": ["VASP calculated the response to pressure, in LAK.", "Under pressure: with 2% less and more volume (steps of 0.02 in ln V), and the shape and atoms relaxed, the pressure changes by +0.50 and −0.44 GPa, which is a bulk modulus of 23.4 GPa. Each 1% of volume changes a by 0.63%, b by 0.09% and c by 0.28%. Since layers, chains and molecules are too easily squeezed without dispersion forces, that modulus can't be trusted, and nor can a slope per GPa, so neither counts for a target.", "The LAK gap changes by −1 meV when squeezed and by −2 meV when stretched, so dE/d ln V is −0.05 eV and dE/dP is 2.0 meV per GPa.", "The least direct gap changes by +6 meV when squeezed and by −8 meV when stretched, so its dE/d ln V is −0.35 eV and its dE/dP is 15.1 meV per GPa."]}, "run_times": {"this_calculation": ["The learned potential PET-OMat, finite-difference Hessian to precondition DFT's relaxation, 8 runs (20 atoms): 10 to 12 s each on 4 vCPUs, summing to 87 s.", "VASP, LAK relaxation in a fixed cell, 8 runs (20 atoms, 84 k-points): from 9.6 min (3 steps) to 19 min (5 steps) on 16 vCPUs, summing to 1.8 h.", "VASP, LAK single point with band energies, 3 runs (20 atoms, 20 k-points, bands at 18 k-points): 5.7 to 6.1 min each on 16 vCPUs (AMD EPYC), summing to 18 min.", "Together these used 34 vCPU-hours."]}}